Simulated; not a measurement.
{"formula": "Eu2ScSbO6", "space_group": "Fm-3m", "property": "magnetic ordering temperature, exchange couplings and magnons", "method": {"name": "r²SCAN+U (U = 5.4 eV on Eu) linear response, with a classical Monte Carlo", "program": "The DFT code and UppASD 6.0.2", "known_error": "It gave 0.5 to 2.9 times the measured one, and came within a quarter for none."}, "notes": ["The spins are turned slightly, with all the electrons free to relax, and the energy is mapped on E = −Σ J e·e over pairs of unit vectors, so a positive J favours parallel spins.", "The magnons are from linear spin-wave theory without anisotropy.", "The Curie–Weiss temperature is much rougher than an ordering temperature, and can have the wrong sign where couplings compete.", "A coupling's neighbours are the number of such pairs that an atom of its first site has, on average.", "With the same couplings, quantum spins S would have mean-field and Curie–Weiss temperatures (S + 1)/S times as large as these classical ones.", "The model leaves out the spins' dipolar energy, which matters where they order at a few kelvin.", "With a U the couplings and magnons may still be too strong. Classical spins order too low, which can hide that in the temperature.", "The values leave out spin–orbit coupling.", "The remaining notes are on the crystal's structure and ground state.", "r²SCAN can make the volume of a compound of divalent Eu 5% too small.", "r²SCAN puts europium's filled 4f states too high, so the real gap may be much wider than r²SCAN's.", "With spin–orbit coupling a gap in r²SCAN is usually too narrow, so it needn't be nearer the real one than the gap without.", "r²SCAN can choose the wrong magnetic order, or give one to a crystal that really has none."], "caution": "The crystal's structure or ground state is in some doubt; see the notes after the results.", "values": {"curie_temperature_K": 6.6, "mean_field_temperature_K": 8.1, "curie_weiss_temperature_K": 8.1, "model_keeps_the_order": true, "magnon_bandwidth_meV": 0.8, "spin_wave_stiffness_meV_Å2": 2.2, "exchange_stiffness_pJ_per_m": 0.09, "mean_spins_with_what_they_induce_μB": {"Eu": 7.0}, "chief_couplings": [{"pair": "Eu–Eu", "distance_Å": 4.03, "neighbours": 6, "J_meV": 0.23}, {"pair": "Eu–Eu", "distance_Å": 5.7, "neighbours": 12, "J_meV": 0.06}]}, "structure": {"cell": {"a": 8.06}, "sites": [["Eu", "8c", 0.25, 0.25, 0.25], ["Sc", "4a", 0, 0, 0], ["Sb", "4b", 0.5, 0.5, 0.5], ["O", "24e", 0.2561, 0, 0]], "relaxed_in": "r²SCAN", "starting_structure": "a calculated one from the Open Quantum Materials Database"}, "ground_state": {"method": "r²SCAN", "program": "dft", "energy_above_hull_meV_per_atom": 84, "magnetic_order": "ferromagnetic"}, "notes_on_the_results": {"notes": ["Europium's couplings are weak, so they can be sensitive to the PAW data, to the U, and to the orbitals on which that acts, which here are orthogonalised pseudo-atomic ones.", "In this calculation it is an insulator.", "All of one atom's couplings add up to: Eu +2.10 meV. The model fades them out between 7 and 14 Å, and each sum is of the faded ones, though the chief couplings are given whole.", "In the model this order is stable against every small turn, so no spiral, canting or other order lies lower.", "The response is on a k-mesh of 125 points, with a smearing of 0.05 eV.", "The remaining notes are on the crystal's structure and ground state.", "Another structure of this formula, one built by analogy with a form of Sr₂ScSbO₆, in space group P2_1/c, lies 28 meV per atom below the crystal.", "Going by its formulas, the lowest mixture of competing phases holds more trivalent Eu than the crystal does. r²SCAN binds that ion too weakly, and so puts the crystal too low against that mixture."]}, "run_times": {"this_property": ["r²SCAN+U single point (10 atoms, 5×5×5 k-mesh, spin-polarised, light settings): 11 s on 4 vCPUs (Intel Xeon).", "r²SCAN+U single point with exchange couplings (10 atoms, 5×5×5 k-mesh, spin-polarised): 2.3 min on 4 vCPUs (Intel Xeon).", "UppASD, classical Heisenberg Monte Carlo temperature scan with the model's ground state and spin waves (2 spins and 178 couplings per cell, supercells of some thousands of spins): 94 s on 2 vCPUs (Intel Xeon).", "Together these used 13 vCPU-minutes."]}}